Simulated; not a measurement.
{"formula": "Au6InAl", "space_group": "C2/m", "property": "electric field gradients and quadrupole couplings", "method": {"name": "r²SCAN", "program": "dft", "known_error": "These runs use's own PAW data, which differ from the ground state's."}, "notes": ["The gradients are for atoms at rest. Vzz is the tensor's principal value of largest size. A coupling is the size of eQVzz/h, for the isotope's tabulated quadrupole moment Q (Stone, IAEA, INDC(NDS)-0833, 2021). A site's number counts its element's sites in the structure's order.", "Spin–orbit coupling is left out, which can move the gradients at and beside Au and In. In our tests it moved some heavy elements' by next to nothing, and Bi's in Bi₂Se₃ by over half."], "caution": "Some of these results are doubtful; see the notes after them.", "structure": {"cell": {"a": 7.267, "b": 7.162, "c": 6.49, "beta": 120.68}, "sites": [["Au", "4i", 0.2224, 0, 0.5269], ["Au", "8j", 0.1035, 0.2812, 0.7552], ["In", "2a", 0, 0, 0], ["Al", "2b", 0, 0.5, 0]], "relaxed_in": "r²SCAN", "starting_structure": "a calculated one from the Alexandria database"}, "values": {"sites": {"Au1": {"Vzz_1e21_V_per_m2": -9.11, "asymmetry": 0.85, "Vzz_axis": "at 48° to its shortest bond (to Al)", "isotope": "197Au", "quadrupole_coupling_size_MHz": 121, "highest_NQR_line_MHz": 67.2}, "Au2": {"Vzz_1e21_V_per_m2": -14.5, "asymmetry": 0.9, "Vzz_axis": "towards a neighbouring Au", "isotope": "197Au", "quadrupole_coupling_size_MHz": 192, "highest_NQR_line_MHz": 108}, "In": {"Vzz_1e21_V_per_m2": -3.12, "asymmetry": 0.25, "isotope": "115In", "quadrupole_coupling_size_MHz": 58.3, "highest_NQR_line_MHz": 9.67}, "Al": {"Vzz_1e21_V_per_m2": -3.61, "asymmetry": 0.45, "isotope": "27Al", "quadrupole_coupling_size_MHz": 12.8, "highest_NQR_line_MHz": 3.7}}}, "ground_state": {"method": "r²SCAN", "program": "dft", "energy_above_hull_meV_per_atom": 49, "magnetic_order": "none"}, "notes_on_the_results": {"notes": ["By Löwdin's projections in the DFT code, Au1's d orbitals hold 9.74 electrons, and dxy + dx²−y² − (dxz + dyz)/2 − dz² is +0.01, with z along the axis of Vzz; Au2's d orbitals hold 9.69 electrons, and dxy + dx²−y² − (dxz + dyz)/2 − dz² is −0.01, with z along the axis of Vzz. These counts move charge from anions to cations, so they compare only between sites with like neighbours, and to about 0.03 electron. A positive imbalance makes Vzz more positive, but uneven p orbitals, which aren't counted, often outweigh it.", "The gradient at Au1 and Au2 is less sure than the known error says. Those of linear gold(I) were 11 to 38% too small, and those of square-planar gold(III) up to 1.9 mm/s off, most of all where the measured one is near zero.", "At In and Al, a coarser mesh of k-points may change the gradient by up to a quarter, or by 0.04 × 10²¹ V/m² where it is small.", "Where the asymmetry is near 1, Vzz's sign and axis say little."]}, "run_times": {"this_property": ["r²SCAN single point with electric field gradients (8 atoms, 2,880 k-points): 33 s on 16 vCPUs (Intel Xeon).", "r²SCAN single point with electric field gradients on a coarser k-mesh as a check (8 atoms, 1,350 k-points): 46 s on 4 vCPUs (Intel Xeon).", "r²SCAN single point (8 atoms, 600 k-points): 9 s on 16 vCPUs (AMD EPYC).", "Together these used 14 vCPU-minutes."]}}